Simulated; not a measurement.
{"formula": "Sc4GeC2Sb", "space_group": "P-6m2", "property": "Mössbauer parameters", "of": {"nucleus": "121Sb"}, "method": {"name": "r²SCAN", "program": "dft", "known_error": "In our tests its isomer shifts missed 16 measured ones by 0.5 mm/s on average, and its quadrupole couplings missed 83 measured ones of various elements, three of them Sb's, by 10% in the median."}, "notes": ["The parameters are for atoms at rest. Velocities are for the γ ray of 37.13 keV. The coupling is eQVzz, for the ground level's tabulated quadrupole moment Q of −543 mb (Stone, IAEA, INDC(NDS)-0833, 2021).", "The isomer shift is against InSb, from the density at the nucleus by a straight line that is fitted to the measured shifts of 16 sites. In our tests that line put InSb itself at +0.47 mm/s, and not at zero. How well it ranks similar crystals hasn't been tested.", "Spin–orbit coupling is left out, which can move the gradients at and beside Sb. In our tests it moved some heavy elements' by next to nothing, and Bi's in Bi₂Se₃ by over half."], "values": {"sites": {"Sb": {"isomer_shift_mm_per_s": -0.82, "quadrupole_coupling_mm_per_s": 15.68, "Vzz_1e21_V_per_m2": -35.8, "asymmetry": 0, "Vzz_axis": "along c"}}}, "structure": {"cell": {"a": 3.374, "c": 14.063}, "sites": [["Sc", "2g", 0, 0, 0.3278], ["Sc", "2h", "1/3", "2/3", 0.1552], ["Ge", "1a", 0, 0, 0], ["C", "2i", "2/3", "1/3", 0.2454], ["Sb", "1d", "1/3", "2/3", 0.5]], "relaxed_in": "r²SCAN", "starting_structure": "a calculated one from the Open Quantum Materials Database"}, "ground_state": {"method": "r²SCAN", "program": "dft", "energy_above_hull_meV_per_atom": 18, "magnetic_order": "none"}, "notes_on_the_results": {"notes": ["By Löwdin's projections, Sb's valence shell holds 1.70 s and 3.66 p electrons, of which the p orbital along the axis of Vzz holds 1.48 electrons, and the two across it 1.09 each on average. These counts move charge from anions to cations, so they compare only between sites with like neighbours, and to about 0.03 electron. In our tests such counts followed large changes of a gradient, but not always those of about 10%. In a few test crystals an s electron was worth about −19 mm/s of shift, and a p electron +1."]}, "run_times": {"this_property": ["r²SCAN single point with electric field gradients (8 atoms, 3,456 k-points): 15 s on 16 vCPUs (AMD EPYC).", "r²SCAN single point with electric field gradients (8 atoms, 1,805 k-points): 28 s on 4 vCPUs (AMD EPYC).", "r²SCAN single point (8 atoms, 900 k-points): 30 s on 4 vCPUs (AMD EPYC).", "Together these used 7.9 vCPU-minutes."]}}